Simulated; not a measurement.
{"formula": "Am(BH4)2", "space_group": "Fdd2", "property": "effective masses", "method": {"name": "r²SCAN without spin–orbit coupling or phonons, as the bare bands' conductivity masses, averaged over each edge's carriers at 300 K", "program": "The DFT code and BoltzTraP2 26.3.1"}, "notes": ["A carrier's mass is the harmonic mean over directions.", "The distance to the next band is the least at one k-point, among the states within 0.1 eV of the edge.", "A density-of-states mass is that of one band with both spins which would hold as many carriers.", "The moments are held in their order, which a real crystal may have lost at 300 K. Another order, even of nearly the same energy, can halve or double a heavy mass.", "In reality an actinide's 5f bands are much changed by spin–orbit coupling and by correlation, which are left out, so the figures for any edge that is made of them are only a rough guide.", "The remaining notes are on the crystal's structure and ground state.", "Nearly all the compounds of Am from which the hull is built are copies of like elements' compounds, so a missing competing phase is likelier than usual.", "A partly filled 5f shell has several states in r²SCAN, and a calculation can end in one that is up to 0.1 eV per atom above the lowest, with another gap and another ranking of the magnetic orders. In our tests against measurement, r²SCAN bound trivalent americium too weakly, by about 0.8 eV for each Am atom, and tetravalent by 0.4. So it can make americium divalent where it really isn't.", "The ground state's moments on americium are the spins alone, without the orbital moments that spin–orbit coupling brings. In trivalent americium, the usual kind, the orbital moment cancels the spin, so americium may really have no moment.", "r²SCAN puts the filled 5f levels of americium too high and the empty ones too low, so the real gap may be much wider than r²SCAN's.", "The ground state's two gaps alone don't show whether spin–orbit coupling has inverted the bands.", "With spin–orbit coupling a gap in r²SCAN is usually too narrow, unless the bands are inverted, so it needn't be nearer the real one than the gap without.", "r²SCAN can choose the wrong magnetic order, or give one to a crystal that really has none."], "caution": "Some of these results are doubtful; see the notes after them.", "values": {"electron_mass_mₑ": 0.55, "electron_masses_by_direction_mₑ": {"along c": 0.41, "along a": 0.5, "along b": 0.91}, "electron_density_of_states_mass_mₑ": 0.35, "effective_density_of_conduction_states_at_300_K_per_cm3": 5.3e+18, "conduction_bottom_at": "Γ", "distance_to_the_next_conduction_band_of_its_spin_eV": 0.56, "distance_to_the_conduction_bottom_of_the_other_spin_eV": 0.64, "hole_mass_mₑ": 4.4, "hole_masses_by_direction_mₑ": {"along b": 3.8, "along a": 4.6, "along c": 4.8}, "hole_density_of_states_mass_mₑ": 2.5, "effective_density_of_valence_states_at_300_K_per_cm3": 9.7e+19, "valence_top_at": "Γ", "distance_to_the_next_valence_band_of_its_spin_eV": 0.01, "distance_to_the_valence_top_of_the_other_spin_eV": "over 3"}, "structure": {"cell": {"a": 7.766, "b": 13.093, "c": 8.815}, "sites": [["Am", "8a", 0, 0, 0], ["B", "16b", 0.0105, 0.2302, 0.9896], ["H", "16b", -0.0026, 0.2025, 0.5844], ["H", "16b", 0.0328, 0.2671, 0.864], ["H", "16b", 0.1153, 0.4233, 0.2612], ["H", "16b", 0.1257, 0.0698, 0.2479]], "relaxed_in": "r²SCAN", "starting_structure": "a guess, made by putting other elements into another crystal's structure, with its cell estimated from like compounds, by learned potentials and a fit to DFT's volumes"}, "ground_state": {"method": "r²SCAN", "program": "dft", "energy_above_hull_meV_per_atom": 0, "magnetic_order": "ferromagnetic"}, "notes_on_the_results": {"notes": ["Spin–orbit coupling, which is left out, takes much of r²SCAN's gap, so the real masses may be far from these, and even several times lighter.", "Holes, whose edge lies at Γ: 3.83 mₑ along b, 4.59 along a and 4.77 along c, with a harmonic mean of 4.36. Their density-of-states mass, that of one band with both spins which would hold as many carriers as all their valleys do, is 2.46 mₑ. At the edge's own wavevector, the next band of its spin lies 0.05 eV lower. Among the states within 0.1 eV of the edge, that vertical distance falls to about 0.01 eV. The other spin's edge lies about 4.48 eV lower.", "The gap of these bands, 0.70 eV, is well under HSE06's, 1.83, so their edges may be other states than the real ones, or have other shapes.", "The remaining notes are on the crystal's structure and ground state.", "The gap depends on the magnetic order: on the k-points of the final runs in r²SCAN, an order with opposed spins at +4.4 meV per Am has a gap about 0.3 eV wider than the given order's."], "on_the_method": {"known_error": "We have no test on magnets or on bands as narrow as its holes', whose masses depend strongly on the functional, and whose real carriers often hop as small polarons."}}, "run_times": {"this_property": ["r²SCAN single point with band energies, 6 runs (22 atoms, 256 k-points, spin-polarised): from 47 s (bands at 41 k-points) to 92 s (bands at 320 k-points) on 16 vCPUs (Intel Xeon), summing to 6.9 min.", "BoltzTraP2, band interpolation and Boltzmann transport (22 atoms, 13 bands, 327 irreducible k-points): 19 s on 4 vCPUs (Intel Xeon).", "Together these used 1.9 vCPU-hours."]}}